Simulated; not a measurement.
{"material": "R-3c Zr₃O(0001) on Fddd TiSi₂(010)", "family": "joints between two conductors", "design": {"substrate": "TiSi2", "film": "Zr3O", "fit": 1}, "method": "One abrupt interface between two stoichiometric slabs in vacuum, at 0 K, with the film strained to the substrate. Indices are on the axes of each space group's standard setting. Each crystal was relaxed beforehand in r²SCAN+rVV10 in VASP. The learned potential PET-MAD ranked its faces and endings, and with D3 chose the arrangement, and but for magnetic metals and some other magnets set the film's thinning and inner displacements and each slab's far face, which DFT holds as they are. r²SCAN+rVV10 in our DFT code (PAW, 480 eV, dipole correction) relaxed up to 6 Å on each side of the interface, and the same atoms of each slab alone, for up to three pairs of endings. The values are those of the pair with the highest work of separation less the cost of its two cuts, which is the potential's less what the bare slabs gain in DFT.", "check_against_measurements": {"summary": "The works were compared with published values for 30 pairs. The 6 pairs of solid elements, whose values rest on estimated surface energies, were 0.27 J/m² off (root mean square), but the 24 of a metal on a carbide, nitride or boride, mostly measured as liquid drops and then raised by 28% (the median by which the solid metals' calculated surface energies exceed their liquids' measured surface tensions), were 1.3 J/m² too high on average, and their differences hardly beat predicting none (1.15 against 1.26 J/m²). The work functions of 41 faces, nearly all of elements, were 0.31 eV off, and 0.11 eV too low on average. Works between other compounds, and the distance, are unchecked. About a fifth of the library was added after this comparison: most of its magnets, ordered alloys and semimetals, every crystal of over 24 atoms, and those with Pr, Nd or a noble gas.", "properties": {"work of separation": {"bar": "missed, with an error in a change of 1.18 J/m², against a bar of 0.45 and 1.44 for predicting no change", "least_change_taken_as_resolved": "1.45 J/m²"}, "contact potential": {"bar": "missed, with an error in a change of 0.41 eV, against a bar of 0.30 and 0.82 for predicting no change", "least_change_taken_as_resolved": "0.45 eV"}}}, "warnings": ["Nothing tests how far the two crystals would react in time, or whether this interface could be grown. Other faces, endings or oxygen contents can give very different values."], "caution": "Some of these results are doubtful; see the notes after them.", "substrate": {"formula": "TiSi2", "space_group": "Fddd", "lattice_lengths_A": [4.777, 8.226, 8.508], "face": "(010)", "cells_in_the_ending": 1, "outer_planes_before_relaxing": "Si, Ti at 0.7 Å, Si at 1.4 Å, Si at 2.1 Å", "on_the_relaxed_bare_face": "each element's outermost atom lies at a depth of 0.0 Å for Si and 0.6 Å for Ti", "bare_work_function_eV": 4.37}, "film": {"formula": "Zr3O", "space_group": "R-3c", "lattice_lengths_A": [5.644, 5.644, 15.541], "face": "(0001)", "cells_in_the_ending": 1, "outer_planes_before_relaxing": "Zr₃, O at 1.3 Å, Zr₃ at 2.6 Å", "on_the_relaxed_bare_face": "each element's outermost atom lies at a depth of 0.0 Å for Zr and 1.3 Å for O", "note": "The lattice lengths are the unstrained crystal's, and the bare levels the strained film's.", "bare_work_function_eV": 4.4}, "fit": "3 cells of Zr₃O(0001) on 4 of TiSi₂(010), with [1-100] along [100], in 81.3 Å² and 132 atoms; the film is strained by +0.5% and −2.3% in the plane and +0.8% along its normal", "values": {"work_of_separation_J_per_m2": 3.65, "shortest_distance_across_A": 2.59, "contact_potential_eV": 0.04}, "standard_errors": {}, "definitions": {"work_of_separation_J_per_m2": "The energy to part the interface into two relaxed slabs, with the film still strained.", "shortest_distance_across_A": "The shortest distance between an atom of the substrate and one of the film.", "contact_potential_eV": "The film's work function less the substrate's, on the bare faces that join."}, "search": ["the learned potential PET-MAD, with D3's dispersion, relaxed 32 placings of 2 pairs of endings, and has a work of separation of 3.95 J/m² for this one", "TiSi₂ ends, before relaxing and in one cell of its face, in Si, Ti at 0.7 Å, Si at 1.4 Å, Si at 2.1 Å", "Zr₃O ends, before relaxing and in one cell of its face, in Zr₃, O at 1.3 Å, Zr₃ at 2.6 Å"], "other_endings": ["in the same DFT with Zr₃O ending in O, Zr₃ at 1.3 Å, O at 2.6 Å, which ranks 0.93 J/m² behind: contact potential −0.37 eV and work of separation 2.72 J/m², with a bare work function of 3.99 eV for Zr₃O and O–Ti nearest across (its joined cell's furthest atom, of Si, moved 1.44 Å; less sure, for a rearranged joined cell and a rearranged bare slab)"], "bonding": "shortest distance across 2.59 Å (Zr–Si, the film's atom first); contacts within 1.17 times their covalent radii and 0.7 Å of both atoms' shortest: Zr–Si 25.8 per nm² at 2.59–3.32 Å, Zr–Ti 8.6 per nm² at 2.82–3.25 Å", "structure": {"cell_A": [[9.554, 0.0, 0.0], [4.777, 8.508, 0.0], [0.0, 0.0, 38.4]], "symbols": "Si Ti Si Si Ti Si Si Ti Si Si Ti Si Si Ti Si Si Ti Si Si Ti Si Si Ti Si Si Ti Si Si Ti Si Si Ti Si Si Ti Si Si Ti Si Si Ti Si Si Ti Si Si Ti Si Si Ti Si Si Ti Si Si Ti Si Si Ti Si Si Ti Si Si Ti Si Si Ti Si Si Ti Si O Zr Zr Zr O Zr Zr Zr O Zr Zr Zr O Zr Zr Zr O Zr Zr Zr O Zr Zr Zr O Zr Zr Zr O Zr Zr Zr O Zr Zr Zr O Zr Zr Zr O Zr Zr Zr O Zr Zr Zr O Zr Zr Zr O Zr Zr Zr O Zr Zr Zr", "substrate_atoms": 72, "positions_from_the_learned_potential_A": [[3.57, 2.12, 6.94], [4.78, 8.51, 7.48], [10.75, 2.13, 8.22], [2.39, 0.0, 8.62], [3.58, 2.13, 9.55], [9.55, 0.0, 10.24], [10.75, 2.13, 10.79], [2.39, 0.0, 11.53], [3.58, 2.13, 12.25], [0.0, 0.0, 12.87], [10.73, 2.15, 13.58], [2.39, 0.02, 14.08], [3.62, 2.15, 14.89], [0.01, 0.02, 15.63], [5.9, 2.19, 17.35], [2.4, 0.01, 16.39], [3.42, 1.99, 17.59], [1.05, 0.86, 18.14], [5.96, 6.37, 6.94], [2.39, 4.25, 7.48], [13.14, 6.38, 8.22], [4.78, 4.25, 8.62], [5.97, 6.38, 9.55], [11.94, 4.26, 10.24], [13.13, 6.38, 10.79], [4.78, 4.26, 11.53], [5.97, 6.38, 12.25], [2.39, 4.25, 12.87], [3.59, 6.39, 13.59], [4.8, 4.25, 14.35], [6.0, 6.37, 14.89], [11.94, 4.26, 15.58], [8.44, 6.24, 16.28], [4.75, 4.29, 16.95], [5.93, 6.63, 17.63], [2.6, 4.37, 18.12], [8.35, 2.12, 6.94], [9.56, 8.51, 7.48], [5.97, 2.13, 8.22], [7.17, 0.0, 8.62], [8.36, 2.13, 9.55], [4.78, 0.0, 10.24], [5.97, 2.13, 10.79], [7.17, 0.0, 11.53], [8.36, 2.13, 12.25], [4.78, 0.0, 12.87], [5.97, 2.12, 13.57], [11.94, 8.5, 14.34], [8.29, 2.11, 14.91], [4.81, 0.04, 15.67], [10.62, 2.29, 16.26], [12.84, 7.98, 17.9], [8.35, 2.07, 17.63], [8.72, 7.83, 18.05], [10.74, 6.37, 6.94], [7.17, 4.25, 7.48], [8.36, 6.38, 8.22], [9.56, 4.25, 8.62], [10.75, 6.38, 9.55], [7.17, 4.26, 10.24], [8.36, 6.38, 10.79], [9.55, 4.26, 11.53], [10.75, 6.38, 12.25], [7.17, 4.25, 12.87], [8.36, 6.37, 13.58], [9.52, 4.25, 14.33], [10.75, 6.4, 14.87], [7.12, 4.21, 15.71], [3.6, 6.34, 16.26], [9.56, 4.25, 17.31], [10.79, 6.39, 17.53], [7.04, 4.45, 18.31], [12.56, 7.89, 31.46], [9.31, 0.31, 30.42], [12.56, 6.06, 30.46], [6.21, 0.26, 30.43], [9.35, 2.22, 29.15], [9.37, 4.1, 27.91], [1.34, 1.27, 27.87], [7.75, 1.36, 27.9], [10.92, 5.06, 26.6], [12.48, 6.02, 25.28], [6.17, 0.34, 25.31], [9.33, 0.26, 25.3], [12.49, 7.87, 24.03], [7.75, 1.24, 22.84], [4.5, 6.92, 22.75], [10.91, 7.1, 22.6], [9.25, 2.2, 21.5], [10.74, 3.01, 19.95], [9.17, 0.29, 20.27], [7.53, 2.95, 20.36], [3.01, 2.21, 31.46], [4.53, 3.15, 30.42], [3.0, 0.39, 30.46], [10.99, 3.09, 30.43], [4.57, 5.06, 29.15], [4.59, 6.93, 27.91], [6.12, 4.1, 27.87], [2.97, 4.19, 27.9], [6.15, 7.89, 26.6], [2.93, 0.34, 25.28], [10.95, 3.18, 25.31], [4.55, 3.1, 25.3], [2.97, 2.22, 23.97], [2.92, 4.1, 22.67], [4.57, 1.34, 22.57], [1.33, 1.35, 22.73], [4.47, 5.08, 21.43], [6.21, 6.0, 20.36], [4.53, 3.41, 19.87], [12.53, 6.12, 20.1], [7.78, 5.05, 31.46], [9.31, 5.98, 30.42], [7.78, 3.23, 30.46], [6.21, 5.93, 30.43], [9.35, 7.89, 29.15], [4.59, 1.26, 27.91], [10.9, 6.94, 27.87], [7.75, 7.03, 27.9], [6.15, 2.22, 26.6], [7.71, 3.18, 25.28], [6.17, 6.02, 25.31], [9.33, 5.94, 25.3], [7.73, 5.07, 24.0], [7.82, 6.98, 22.72], [9.29, 4.14, 22.65], [6.08, 4.19, 22.74], [9.36, 7.97, 21.32], [5.97, 0.34, 19.55], [9.23, 5.96, 20.0], [2.81, 0.33, 20.19]], "relaxed_positions_A": [[3.57, 2.12, 6.94], [4.78, 8.51, 7.48], [10.75, 2.13, 8.22], [2.39, 0.0, 8.62], [3.58, 2.13, 9.55], [9.55, 0.0, 10.24], [10.75, 2.13, 10.79], [2.39, 0.0, 11.53], [3.58, 2.13, 12.25], [0.0, 0.0, 12.87], [10.73, 2.14, 13.62], [2.4, 0.03, 14.15], [3.62, 2.15, 14.93], [0.0, 0.01, 15.69], [5.9, 2.16, 17.27], [2.4, -0.03, 16.49], [3.43, 1.99, 17.65], [1.05, 0.84, 18.23], [5.96, 6.37, 6.94], [2.39, 4.25, 7.48], [13.14, 6.38, 8.22], [4.78, 4.25, 8.62], [5.97, 6.38, 9.55], [11.94, 4.26, 10.24], [13.13, 6.38, 10.79], [4.78, 4.26, 11.53], [5.97, 6.38, 12.25], [2.39, 4.25, 12.87], [3.6, 6.38, 13.62], [4.8, 4.24, 14.35], [5.98, 6.37, 14.92], [11.93, 4.26, 15.61], [8.45, 6.26, 16.31], [4.76, 4.28, 16.94], [5.88, 6.6, 17.66], [2.65, 4.37, 18.18], [8.35, 2.12, 6.94], [9.56, 8.51, 7.48], [5.97, 2.13, 8.22], [7.17, 0.0, 8.62], [8.36, 2.13, 9.55], [4.78, 0.0, 10.24], [5.97, 2.13, 10.79], [7.17, 0.0, 11.53], [8.36, 2.13, 12.25], [4.78, 0.0, 12.87], [5.97, 2.11, 13.62], [11.94, 8.5, 14.34], [8.28, 2.11, 14.98], [4.78, 0.02, 15.66], [10.63, 2.27, 16.32], [12.87, 7.95, 17.99], [8.34, 2.11, 17.71], [8.81, 7.88, 18.11], [10.74, 6.37, 6.94], [7.17, 4.25, 7.48], [8.36, 6.38, 8.22], [9.56, 4.25, 8.62], [10.75, 6.38, 9.55], [7.17, 4.26, 10.24], [8.36, 6.38, 10.79], [9.55, 4.26, 11.53], [10.75, 6.38, 12.25], [7.17, 4.25, 12.87], [8.36, 6.38, 13.62], [9.52, 4.25, 14.3], [10.76, 6.41, 14.92], [7.12, 4.23, 15.73], [3.58, 6.34, 16.29], [9.58, 4.27, 17.28], [10.83, 6.39, 17.58], [7.04, 4.43, 18.32], [12.58, 7.91, 31.56], [9.33, 0.34, 30.52], [12.57, 6.09, 30.56], [6.23, 0.28, 30.53], [9.37, 2.24, 29.25], [9.38, 4.12, 28.01], [1.36, 1.29, 27.97], [7.76, 1.38, 28.0], [10.94, 5.08, 26.7], [12.5, 6.04, 25.38], [6.19, 0.37, 25.41], [9.34, 0.29, 25.4], [12.51, 7.89, 24.11], [7.78, 1.28, 22.92], [4.53, 6.94, 22.83], [10.94, 7.14, 22.66], [9.29, 2.21, 21.58], [10.81, 3.03, 20.1], [9.19, 0.28, 20.37], [7.63, 3.02, 20.4], [3.02, 2.24, 31.56], [4.55, 3.17, 30.52], [3.02, 0.41, 30.56], [11.01, 3.11, 30.53], [4.59, 5.08, 29.25], [4.61, 6.95, 28.01], [6.14, 4.13, 27.97], [2.99, 4.21, 28.0], [6.16, 7.92, 26.7], [2.94, 0.37, 25.38], [10.96, 3.2, 25.41], [4.56, 3.12, 25.4], [2.98, 2.23, 24.07], [2.97, 4.1, 22.77], [4.57, 1.35, 22.7], [1.35, 1.37, 22.83], [4.5, 5.08, 21.52], [6.22, 6.02, 20.4], [4.57, 3.41, 19.95], [12.58, 6.09, 20.17], [7.8, 5.07, 31.56], [9.33, 6.01, 30.52], [7.8, 3.25, 30.56], [6.23, 5.95, 30.53], [9.37, 7.91, 29.25], [4.61, 1.28, 28.01], [10.91, 6.96, 27.97], [7.76, 7.05, 28.0], [6.16, 2.25, 26.7], [7.72, 3.2, 25.38], [6.19, 6.04, 25.41], [9.34, 5.96, 25.4], [7.75, 5.11, 24.08], [7.85, 6.98, 22.78], [9.32, 4.16, 22.74], [6.11, 4.21, 22.84], [9.41, 8.01, 21.37], [6.03, 0.4, 19.62], [9.25, 6.0, 20.07], [2.84, 0.33, 20.26]], "largest_force_eV_per_A": 0.031}, "notes_on_the_results": {"warnings": ["The joined cell has rearranged, moving an atom of Si in TiSi₂ by 1.5 Å, and another search could end elsewhere.", "Alone, the slab of TiSi₂ has rearranged, moving an atom of Si by 1.2 Å. Its bare levels are that slab's, and the work is measured against it."]}, "run_times": ["structure search with the learned potential PET-MAD and D3 (132 atoms): 207 s on 16 vCPUs (Intel Xeon).", "r²SCAN+rVV10 relaxation of a slab in our DFT code, 5 runs (60 to 132 atoms): 70 to 381 s each on 16 vCPUs (Intel Xeon).", "r²SCAN+rVV10 single point of a slab in our DFT code, 5 runs (60 to 132 atoms): 86 to 261 s each on 16 vCPUs (Intel Xeon)."]}